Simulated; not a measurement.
{"formula": "WPd6Al", "space_group": "P4/mmm", "property": "Bader charges", "method": {"name": "r²SCAN, with Bader's analysis of the density", "program": "our DFT code", "known_error": "In our tests on over 100 crystals, our DFT code's and VASP's mean charges of an element differed by 0.01 e in the median, and by about 0.3 e at most, in perchlorates, where our DFT code's match a calculation with all the electrons."}, "notes": ["Sites are numbered by element in the order of the structure's list, and are given only where an element's atoms differ by 0.05 e or more.", "A Bader charge is not an oxidation state: in a salt it's usually smaller, and in an alloy it also counts how the atoms share the space.", "Our own script averages the atoms' charges, and gives any maximum of the density on a bond between two like atoms of a non-metal or metalloid to those atoms.", "Electrons between the atoms, as in an electride, count as an atom's unless the density has a maximum there.", "The values leave out spin–orbit coupling."], "caution": "The crystal's structure or ground state is in some doubt; see the notes after the results.", "values": {"mean_charges_e": {"W": 1.12, "Pd": -0.45, "Al": 1.6}, "charges_of_unlike_sites_e": {"Pd1": -0.32, "Pd2": -0.63, "Pd3": -0.44}, "mean_basin_volumes_Å3": {"W": 13.9, "Pd": 15.9, "Al": 8.1}}, "structure": {"cell": {"a": 3.881, "c": 7.803}, "sites": [["W", "1a", 0, 0, 0], ["Pd", "1c", 0.5, 0.5, 0], ["Pd", "1d", 0.5, 0.5, 0.5], ["Pd", "4i", 0, 0.5, 0.2461], ["Al", "1b", 0, 0, 0.5]], "relaxed_in": "r²SCAN", "starting_structure": "a calculated one from the Alexandria database"}, "ground_state": {"method": "r²SCAN", "program": "our DFT code", "energy_above_hull_meV_per_atom": 73, "magnetic_order": "ferromagnetic", "kind_of_order_is_decided_in_this_method": false}, "notes_on_the_results": {"notes": ["The remaining notes are on the crystal's structure and ground state.", "The magnetic order is undecided, since the lowest states are too close to rank with confidence. DFT often gives a metal weak moments that the real one lacks, so this one's may not be real.", "The moments vanish in a run with spin–orbit coupling, so the magnetic order that is given may exist only without it."]}, "run_times": {"this_property": ["Our DFT code, r²SCAN single point with Bader charges (8 atoms, 784 k-points, spin-polarised): 91 s on 4 vCPUs (Intel Xeon)."]}}